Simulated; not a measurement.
{"material": "amorphous SiO₂/largely crystalline HfO₂ with an oxide layer of 75% Lu and 25% V", "family": "dipole layers between amorphous silica and largely crystalline hafnia", "design": {"dopant": "Lu", "codopant": "V", "share": 25}, "added_cations_1e14_per_cm2": {"Lu": 5.44, "V": 1.81}, "method": "Learned potentials made this structure. NEP89 quenched the two films, and PET-MAD relaxed them, and then, with every mass set to 25 u, melted the middle of the stack at 5000 K, held it at 3200 K for 4.5 ps, cooled it to 1400 K in 9 ps and then to 100 K, and relaxed it. r²SCAN at 500 eV (PAW, Γ point, dipole correction) then relaxed it for up to 12 steps, towards 0.12 eV/Å. Atoms tagged 0 stayed where the potentials put them, and those tagged 2 moved as one body. The undoped stacks' and crystalline oxides' values were calculated beforehand in the DFT code, with the same PAW files. A threshold shift is the vacuum step of a blank, which is the same stack with a layer of HfO₂, less this stack's.", "check_against_measurements": "This method missed its check: for six elements, differences between mean shifts were 0.32 V off, where 0.25 was allowed and predicting no change gives 0.44. That supports a large change's direction, and not its size. The other quantities are unchecked. No measured shift was compared for Lu. No measured shift was compared for V.", "limits": "There is no silicon channel, gate metal or fixed charge, and the layer was put at the interface by hand. The potentials have no explicit long-range electrostatics. PET-MAD's energies favour large dipoles more than r²SCAN's do, so it probably exaggerates differences between layers. The slab's free faces can set its gap. The melt's height is fixed by an assumed volume for each oxide, which the added thickness mostly repeats.", "note": "This is one small glass. Its step scatters from glass to glass by 0.6 to 1.2 V, depending on the layer, so only the mean of many is a prediction. A state's shares are as the DFT code divides it among the atoms, and another division would give other shares.", "zero_of_the_shifts": "The blank only adds HfO₂ to HfO₂, which should shift nothing, yet its vacuum step lies 0.26 ± 0.05 V from that of the stack with no layer, for an unknown cause. So the zero of these shifts is unsure by about that much, and those from the blank were mostly more negative than the measured ones. This layer's mean shift is negative from the blank and positive from the stack with no layer, so the calculation doesn't show which way it moves a threshold.", "threshold_shift_of_all_cells_V": {"mean": -0.107, "standard_error": 0.081, "cells": 127, "mean_from_the_stack_with_no_layer": 0.166}, "r2SCAN": {"vacuum_step_hafnia_less_silica_eV": -1.0, "slab_gap_eV": 2.047, "highest_filled_state_shares": {"O": 0.95, "Si": 0.0, "Hf": 0.04, "Lu": 0.0, "V": 0.0}, "lowest_empty_state_shares": {"O": 0.27, "Si": 0.01, "Hf": 0.0, "Lu": 0.02, "V": 0.7}, "threshold_shift_V": -0.626, "largest_force_left_eV_per_angstrom": 0.08, "dopants": {"Lu": {"effective_coordination_number": 5.1, "oxygen_bond_angstrom": 2.19, "share_of_its_oxygens_on_Si": 0.46, "share_of_its_oxygens_on_Hf": 0.5}, "V": {"effective_coordination_number": 4.16, "oxygen_bond_angstrom": 1.736, "share_of_its_oxygens_on_Si": 0.33, "share_of_its_oxygens_on_Hf": 0.33}}, "Si_O_Si_bridges": 41, "oxygens_on_one_Si": 14, "O_O_bonds": 0}, "structure_from_the_learned_potentials": {"cell_angstrom": [10.5, 10.5, 29.0], "elements": "O Si O O O O O O O O O O O Si Si Si O O Si Si O O O O Si Si O Si Si O Si O Si O O O O Si O Si Si O O O Si O O O O O Si O O O O O O O Si O Si O Si O O Si Si Si Si O O O O Hf O O O Hf O O O Hf O O Hf O O Hf Hf O O Hf O O O O Hf O O O O Hf Hf O Hf O Hf Hf O Hf O O O Hf O O Hf O O Hf O O O Hf Hf O Hf O O O O Hf Hf O O Hf O O O O O Hf O O Lu O O Lu O Lu O O V O Lu O O V O O Lu O O O O Lu", "tags": "1001100011101111001100100000111001101100011111010110100111100001110011001211212221112211222111111221212222212112122211212211211122122112211122211111111111111111111111", "positions_angstrom": [[7.753, 8.23, 16.411], [8.002, 7.991, 5.916], [7.133, 3.147, 7.287], [7.979, 6.55, 9.367], [1.145, 6.444, 10.426], [8.863, 3.274, 5.379], [6.727, 7.056, 5.529], [1.797, 2.548, 8.366], [10.387, 7.706, 12.598], [3.163, 9.454, 13.099], [2.025, 6.44, 12.855], [3.029, 1.208, 6.452], [0.296, 0.582, 9.499], [6.957, 1.219, 13.92], [9.739, 3.649, 11.619], [3.037, 5.361, 13.454], [7.755, 9.486, 5.254], [6.931, 1.698, 5.03], [4.834, 4.949, 11.35], [3.091, 10.105, 11.556], [6.109, 5.636, 7.662], [7.339, 0.576, 7.39], [0.015, 3.094, 10.31], [2.779, 5.827, 8.268], [5.842, 5.8, 6.075], [6.678, 1.872, 8.157], [9.803, 2.257, 7.835], [6.895, 0.259, 5.832], [4.409, 8.789, 9.303], [4.914, 4.695, 16.826], [0.627, 6.446, 11.985], [10.271, 7.116, 8.047], [10.006, 3.238, 6.516], [3.137, 1.178, 11.693], [5.442, 3.431, 11.529], [5.298, 10.439, 5.834], [5.881, 5.7, 10.401], [6.876, 2.644, 11.226], [10.113, 4.796, 6.962], [2.876, 5.554, 6.668], [8.895, 7.682, 8.706], [6.961, 2.031, 9.73], [8.128, 3.661, 11.386], [4.393, 9.691, 10.653], [9.068, 7.282, 16.577], [1.593, 9.492, 11.081], [8.03, 8.326, 7.501], [3.4, 5.109, 10.624], [1.516, 6.285, 6.083], [6.448, 10.246, 14.381], [10.491, 9.893, 10.557], [4.183, 9.732, 8.0], [7.0, 1.447, 12.302], [0.881, 2.665, 5.867], [4.234, 6.1, 5.944], [9.533, 8.788, 9.786], [4.576, 5.596, 12.853], [3.277, 7.727, 9.722], [2.61, 6.269, 9.782], [3.01, 3.944, 6.474], [10.464, 6.344, 6.623], [6.355, 4.455, 5.26], [4.367, 0.51, 7.037], [10.229, 5.101, 12.076], [9.946, 10.388, 11.988], [6.387, 6.44, 9.065], [2.219, 2.569, 6.786], [7.271, 3.165, 5.674], [0.372, 2.121, 9.057], [5.758, 7.934, 9.037], [9.401, 7.14, 5.617], [5.075, 1.674, 7.94], [9.055, 9.535, 18.391], [9.182, 10.062, 23.542], [3.881, 7.242, 20.313], [8.877, 6.98, 18.268], [5.682, 8.599, 22.149], [9.422, 5.651, 19.829], [2.182, 0.822, 21.962], [2.182, 3.347, 22.15], [7.432, 0.856, 23.918], [7.297, 8.429, 18.758], [3.706, 4.71, 19.767], [10.283, 8.38, 16.502], [7.431, 7.48, 22.438], [3.93, 6.106, 23.91], [4.076, 9.967, 19.827], [5.325, 2.799, 16.396], [2.182, 10.064, 23.543], [3.933, 8.914, 23.97], [9.18, 0.816, 21.959], [5.699, 0.68, 19.758], [7.509, 2.007, 20.261], [8.865, 1.434, 18.005], [0.816, 4.683, 20.161], [7.39, 7.183, 20.376], [7.705, 3.061, 18.395], [3.932, 0.856, 23.913], [2.182, 8.597, 22.151], [3.529, 2.133, 15.685], [5.682, 6.073, 21.957], [0.28, 4.675, 16.954], [3.932, 2.231, 22.443], [9.182, 3.342, 22.154], [5.682, 4.816, 23.539], [7.429, 3.666, 23.968], [3.93, 7.482, 22.44], [2.156, 3.144, 19.529], [7.431, 8.914, 23.965], [2.243, 6.132, 19.701], [3.717, 1.981, 20.333], [0.433, 3.663, 23.968], [0.779, 6.336, 18.091], [5.683, 10.065, 23.542], [9.183, 8.593, 22.15], [0.429, 6.104, 23.918], [9.136, 0.55, 19.856], [7.306, 4.747, 19.58], [9.185, 6.066, 21.958], [2.18, 0.204, 19.935], [2.176, 6.07, 21.96], [3.932, 3.666, 23.968], [1.955, 3.981, 17.728], [0.254, 8.394, 18.566], [0.431, 7.477, 22.444], [1.507, 1.323, 14.003], [5.576, 5.849, 19.893], [7.37, 9.97, 20.179], [0.432, 8.913, 23.97], [7.431, 6.107, 23.91], [5.722, 2.111, 18.255], [2.181, 4.814, 23.541], [7.431, 2.229, 22.444], [0.353, 7.232, 20.309], [5.731, 7.144, 18.396], [0.432, 2.228, 22.442], [5.682, 3.348, 22.148], [6.006, 9.877, 18.073], [7.236, 3.304, 16.526], [0.589, 1.96, 20.317], [5.684, 0.822, 21.961], [9.182, 4.814, 23.542], [0.43, 0.854, 23.914], [0.322, 9.871, 20.094], [4.153, 8.722, 18.034], [3.199, 6.685, 17.707], [3.594, 9.772, 16.129], [8.66, 10.312, 16.345], [5.765, 2.248, 14.409], [0.738, 9.449, 13.318], [0.174, 2.943, 15.637], [2.927, 5.596, 15.089], [4.021, 6.062, 16.374], [10.006, 2.696, 12.922], [3.566, 2.153, 13.464], [8.427, 1.366, 14.644], [2.618, 3.88, 13.145], [10.379, 1.857, 14.39], [9.496, 5.906, 15.895], [2.121, 1.388, 18.326], [2.11, 0.76, 16.317], [4.923, 7.316, 15.713], [10.486, 0.11, 15.251], [9.491, 4.177, 18.337], [2.045, 9.173, 18.373], [4.719, 9.086, 14.563]]}, "structure_after_r2SCAN": {"cell_angstrom": [10.5, 10.5, 29.0], "elements": "O Si O O O O O O O O O O O Si Si Si O O Si Si O O O O Si Si O Si Si O Si O Si O O O O Si O Si Si O O O Si O O O O O Si O O O O O O O Si O Si O Si O O Si Si Si Si O O O O Hf O O O Hf O O O Hf O O Hf O O Hf Hf O O Hf O O O O Hf O O O O Hf Hf O Hf O Hf Hf O Hf O O O Hf O O Hf O O Hf O O O Hf Hf O Hf O O O O Hf Hf O O Hf O O O O O Hf O O Lu O O Lu O Lu O O V O Lu O O V O O Lu O O O O Lu", "tags": "1001100011101111001100100000111001101100011111010110100111100001110011001211212221112211222111111221212222212112122211212211211122122112211122211111111111111111111111", "positions_angstrom": [[7.332, 7.868, 16.075], [8.002, 7.991, 5.916], [7.133, 3.147, 7.287], [7.977, 6.547, 9.366], [1.111, 6.378, 10.397], [8.863, 3.274, 5.379], [6.727, 7.056, 5.529], [1.797, 2.548, 8.366], [10.28, 7.607, 12.498], [3.144, 9.424, 12.995], [1.941, 6.35, 12.853], [3.029, 1.208, 6.452], [0.291, 0.575, 9.502], [6.788, 1.08, 13.826], [9.667, 3.588, 11.579], [2.92, 5.164, 13.322], [7.755, 9.486, 5.254], [6.931, 1.698, 5.03], [4.801, 4.872, 11.302], [3.015, 10.028, 11.448], [6.109, 5.636, 7.662], [7.339, 0.576, 7.39], [-0.04, 3.09, 10.269], [2.779, 5.827, 8.268], [5.842, 5.8, 6.075], [6.678, 1.872, 8.157], [9.803, 2.257, 7.835], [6.895, 0.259, 5.832], [4.402, 8.762, 9.281], [4.688, 4.457, 16.864], [0.561, 6.355, 11.939], [10.271, 7.116, 8.047], [10.006, 3.238, 6.516], [2.949, 1.102, 11.482], [5.39, 3.352, 11.424], [5.298, 10.439, 5.834], [5.866, 5.667, 10.401], [6.819, 2.568, 11.2], [10.113, 4.796, 6.962], [2.876, 5.554, 6.668], [8.895, 7.682, 8.706], [6.99, 1.976, 9.711], [8.052, 3.595, 11.403], [4.384, 9.658, 10.627], [8.661, 6.936, 16.229], [1.534, 9.372, 11.003], [8.03, 8.326, 7.501], [3.379, 5.087, 10.576], [1.516, 6.285, 6.083], [6.491, 10.069, 14.392], [10.466, 9.868, 10.531], [4.183, 9.732, 8.0], [6.884, 1.314, 12.219], [0.881, 2.665, 5.867], [4.234, 6.1, 5.944], [9.49, 8.794, 9.764], [4.485, 5.438, 12.821], [3.25, 7.718, 9.708], [2.586, 6.257, 9.772], [3.01, 3.944, 6.474], [10.464, 6.344, 6.623], [6.355, 4.455, 5.26], [4.367, 0.51, 7.037], [10.163, 5.023, 12.061], [9.906, 10.306, 11.972], [6.385, 6.419, 9.074], [2.219, 2.569, 6.786], [7.271, 3.165, 5.674], [0.372, 2.109, 9.049], [5.746, 7.908, 9.032], [9.401, 7.14, 5.617], [5.075, 1.674, 7.94], [8.651, 9.174, 18.08], [8.77, 9.678, 23.23], [3.442, 6.887, 19.994], [8.48, 6.63, 17.912], [5.27, 8.215, 21.837], [8.918, 5.348, 19.55], [1.77, 0.438, 21.65], [1.771, 2.963, 21.839], [7.021, 0.472, 23.606], [6.905, 8.055, 18.438], [3.335, 4.359, 19.558], [9.849, 8.071, 16.148], [7.02, 7.096, 22.127], [3.519, 5.722, 23.598], [3.66, 9.643, 19.542], [4.975, 2.573, 16.235], [1.771, 9.68, 23.232], [3.522, 8.53, 23.658], [8.768, 0.432, 21.647], [5.325, 0.313, 19.465], [7.123, 1.625, 19.961], [8.509, 1.081, 17.715], [0.354, 4.366, 19.901], [7.084, 6.803, 20.048], [7.392, 2.719, 18.118], [3.521, 0.472, 23.602], [1.771, 8.213, 21.839], [3.187, 1.956, 15.542], [5.271, 5.689, 21.645], [-0.059, 4.423, 16.7], [3.52, 1.847, 22.131], [8.77, 2.958, 21.842], [5.271, 4.432, 23.227], [7.017, 3.282, 23.657], [3.519, 7.099, 22.128], [1.739, 2.834, 19.328], [7.019, 8.53, 23.654], [1.799, 5.752, 19.372], [3.311, 1.631, 20.044], [0.022, 3.279, 23.657], [0.432, 6.11, 17.732], [5.271, 9.681, 23.23], [8.772, 8.209, 21.839], [0.018, 5.72, 23.607], [8.735, 0.165, 19.559], [6.894, 4.375, 19.309], [8.774, 5.682, 21.646], [1.768, -0.102, 19.62], [1.765, 5.687, 21.648], [3.521, 3.282, 23.656], [1.613, 3.856, 17.626], [-0.118, 8.085, 18.221], [0.02, 7.093, 22.132], [1.315, 1.034, 13.853], [5.117, 5.441, 19.58], [6.969, 9.579, 19.88], [0.021, 8.529, 23.658], [7.02, 5.723, 23.598], [5.371, 1.774, 17.996], [1.77, 4.431, 23.23], [7.019, 1.845, 22.132], [-0.067, 6.907, 19.973], [5.313, 6.799, 18.123], [0.021, 1.844, 22.131], [5.27, 2.964, 21.836], [5.615, 9.527, 17.776], [6.897, 3.02, 16.269], [0.168, 1.595, 20.029], [5.273, 0.438, 21.65], [8.771, 4.43, 23.23], [0.018, 0.47, 23.602], [-0.064, 9.517, 19.778], [3.744, 8.414, 17.793], [2.812, 6.41, 17.434], [3.37, 9.558, 15.906], [8.32, 9.963, 16.015], [5.452, 1.931, 14.254], [0.684, 9.296, 13.275], [0.016, 2.657, 15.501], [2.8, 5.163, 14.966], [3.811, 5.788, 16.241], [9.936, 2.582, 12.831], [3.267, 1.95, 13.337], [8.267, 1.311, 14.503], [2.463, 3.734, 12.854], [10.158, 1.621, 14.235], [9.151, 5.569, 15.568], [1.711, 1.171, 18.068], [1.82, 0.471, 16.119], [4.606, 7.065, 15.478], [10.24, -0.136, 15.089], [9.111, 3.893, 18.04], [1.621, 8.993, 17.941], [4.661, 8.925, 14.472]]}, "run_times": ["melt and quench of 2 cells with the learned potential PET-MAD, 64 runs (166 atoms): 2,154 to 5,784 s each on 4 vCPUs (AMD EPYC, Intel Xeon).", "r²SCAN relaxation, 128 runs (166 atoms): 105 to 1,331 s each on 16 vCPUs (AMD EPYC, Intel Xeon).", "HSE06 single point, 4 runs (166 atoms): 448 to 877 s each on 16 vCPUs (AMD EPYC, Intel Xeon)."]}